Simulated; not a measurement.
{"formula": "BaCu4TiO(PO4)4", "space_group": "P42_12", "property": "refractive index and optical absorption", "method": {"name": "r²SCAN by independent particles, moved to HSE06's gap, without excitons, local fields, phonons or spin–orbit coupling", "program": "dft", "known_error": "We have no test on magnets, and in our tests on 54 other crystals with direct gaps over 1.2 eV, it missed the refractive index measured below the gap by 3% on average."}, "notes": ["The onsets share the error of HSE06's gap. In our tests on nine magnetic oxides of copper, HSE06's gap was always wider than the measured one, by 1.4 eV on average.", "The remaining notes are on the crystal's structure and ground state.", "r²SCAN can choose the wrong magnetic order, or give one to a crystal that really has none."], "caution": "Some of these results are doubtful; see the notes after them.", "structure": {"cell": {"a": 9.604, "c": 7.147}, "sites": [["Ba", "2a", 0, 0, 0], ["Cu", "8g", 0.0133, 0.2684, 0.4033], ["Ti", "2c", 0, 0.5, 0.9801], ["P", "8g", 0.1912, 0.7201, 0.7389], ["O", "2c", 0, 0.5, 0.2175], ["O", "8g", 0.1091, 0.6645, 0.9065], ["O", "8g", 0.123, 0.8379, 0.2698], ["O", "8g", 0.1346, 0.6512, 0.5545], ["O", "8g", 0.1543, 0.182, 0.2463]], "relaxed_in": "r²SCAN", "starting_structure": "a measured one from the Crystallography Open Database"}, "values": {"refractive_index_at_long_wavelengths": 1.77, "electronic_permittivity": 3.13, "refractive_index_at_589_nm": 1.8, "birefringence_at_long_wavelengths": 0.009, "birefringence_at_589_nm": 0.004, "abbe_number": 34, "onset_of_direct_absorption_at_1_per_μm_eV": 4.28, "onset_above_band_gap_eV": 0.06, "onset_of_direct_absorption_at_10_per_μm_eV": 4.38, "direct_absorption_at_589_nm_per_μm": 0, "efficiency_of_an_ideal_solar_cell_0.5_μm_thick_by_direct_absorption_percent": 0.0}, "ground_state": {"method": "r²SCAN", "program": "dft", "energy_above_hull_meV_per_atom": 0, "magnetic_order": "antiferromagnetic"}, "notes_on_the_results": {"notes": ["Every transition is moved up by 2.39 eV, which makes the least direct gap 4.25 eV, as in HSE06. The band gap in HSE06 is 4.22 eV, and without phonons nothing is absorbed between the two.", "The transition across r²SCAN's least direct gap, at R, is forbidden or nearly so: its Kane energy 2|p|²/m is under 0.01 eV. The first transition at that point whose mean Kane energy is 1 eV or more lies 2.83 eV higher.", "The polarisations' onsets lie close together: their spread, from where one reaches 1 per μm to where all do, is 0.07 eV.", "Up to 11 eV, the mean ε₂, smoothed, has 6 peaks, of which the lowest in energy and the most prominent are 1.4 at 4.5 eV, 1.8 at 5.8 eV, 1.4 at 7.1 eV and 1.6 at 7.7 eV.", "The shift exceeds the gap that it corrects, so the strength of the absorption near the edge is uncertain. Where that absorption is strong, the index is uncertain too, even at long wavelengths. In a magnet one shift for all transitions is crude, and those within an ion's own shell, which colour many such crystals, are missing.", "The remaining notes are on the crystal's structure and ground state.", "Without a U, the gap in r²SCAN of a compound with moments on an open d shell can be several times too narrow."]}, "run_times": {"this_property": ["HSE06 single point with band energies (54 atoms, 8 k-points, bands at 2 k-points, spin-polarised): 1.9 min on 32 vCPUs (AMD EPYC).", "r²SCAN single point with independent-particle optics, 2 runs (54 atoms, 72 k-points, spin-polarised): 4.8 min (1 k-point for the optics, 94 empty bands) and 66 min (168 empty bands) on 16 vCPUs (AMD EPYC).", "Together these used 20 vCPU-hours."]}}